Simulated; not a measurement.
{"material": "amorphous Si₅₉Al₂₈La₁₃ oxynitride with 26% N", "family": "silicate glasses and oxynitrides", "design": {"base": "Si", "second": "Al", "second_percent": 28, "third": "La", "third_percent": 13, "fourth": null, "fourth_percent": 0, "nitrogen": 26}, "nominal_atomic_percent": {"Al": 10.82, "La": 5.02, "N": 15.96, "O": 45.41, "Si": 22.79}, "method": "One cell of this glass, which learned potentials quenched from the melt and DFT then relaxed. One cell's values scatter about the glass's. Springs kept the hot anions from pairing. So fast a quench leaves more disorder than a real glass has, and the composition may really crystallise or unmix. VASP then calculated the cells in r²SCAN+rVV10 at one k-point, without spin. A cell counts as relaxed if no force is over 0.15 eV/Å. A learned potential proposes how the ions follow a strain or a field, and directions in which it slides are pinned. That can leave one cell's modulus a fifth too high. The moduli are Voigt's averages, an upper bound. Neighbours are counted within 1.32 times the cation's usual distance to its three nearest anions, and their means are over the cations. The mean bond length averages each kind of bond's median. The formation energy is from the elements' crystals and molecules, whose runs had their own cutoff and k-meshes, with no correction. ε∞ and the Born charges are plain r²SCAN's. The spectrum is VASP's r²SCAN+U, with a U of 3 eV on La's 4f shell, in Dudarev's form. It is of independent electrons on a 2×2×2 mesh, with the empty bands raised by HSE06's shift from r²SCAN+U's levels. Tauc's line is fitted where α is 30,000 to 200,000 per cm, and no gap is given where it ends well below the cells' lowest transitions. The index is at 633 nm, from ε∞ in a finite field, with that spectrum's dispersion.", "check_against_measurements": {"summary": "Against measurements on dense films and bulk glasses of oxides and oxynitrides, this method's mean error, and its root-mean-square error in a change, were: density 1% low and 5% (45 cases); Young's modulus 18% low and 21% (29 cases); index 1% high and 3% (34 cases); dielectric constant κ 3% low and 37% (76 cases); Tauc gap 13% low and 23% (31 cases, and 1 with no value). Over amorphous materials of all sorts, they were 1% high and 2% for 50 bond lengths, and 1% high and 13% for 53 coordination numbers. No formation energy or thermal conductivity was compared. Those cases had no U on La, so the Tauc gap and the index with it haven't been compared with measurements.", "properties": {"density": {"bar": "met", "least_change_taken_as_resolved": "12%"}, "Young's modulus": {"bar": "missed, with an error in a change of 21% (23% among films), against a bar of 11% and 64% for predicting no change", "least_change_taken_as_resolved": "26%"}, "refractive index": {"bar": "missed, with an error in a change of 4.1% among films, against a bar of 3.5% and 19% for predicting no change", "least_change_taken_as_resolved": "7%"}, "dielectric constant κ": {"bar": "missed, with an error in a change of 37% (45% among films), against a bar of 15% and 90% for predicting no change", "least_change_taken_as_resolved": "57%"}, "Tauc gap": {"bar": "missed, with an error in a change of 23%, against a bar of 9% and 39% for predicting no change", "least_change_taken_as_resolved": "26%"}, "mean bond length": {"bar": "missed, with an error in a change of 2.7% among films, against a bar of 2% and 22% for predicting no change", "least_change_taken_as_resolved": "4%"}, "mean coordination number": {"bar": "missed, with an error in a change of 13% (15% among films), against a bar of 10% and 69% for predicting no change", "least_change_taken_as_resolved": "17%"}}}, "atoms_in_the_cell": {"Al": 11, "La": 5, "N": 16, "O": 46, "Si": 23}, "density_g_per_cm3": 3.357, "youngs_modulus_gpa": 124.544, "mean_coordination": 4.564, "mean_bond_length_angstrom": 1.906, "formation_energy_ev_per_atom": -2.608, "static_dielectric_constant": 9.099, "refractive_index": 1.76, "tauc_gap_ev": 4.961, "bulk_modulus_gpa": 83.101, "shear_modulus_gpa": 49.809, "electronic_dielectric_constant": 3.034, "hse06_gap_between_levels_at_gamma_ev": 4.682, "failures": [], "structure_from_the_learned_potential": {"cubic_cell_side_angstrom": 10.877, "positions_angstrom": {"Al": [[0.07, 9.536, 4.485], [0.523, 9.171, 0.946], [4.966, 10.112, 2.145], [8.737, 7.293, 3.739], [6.736, 10.211, 0.294], [3.402, 10.64, 7.35], [0.421, 0.449, 7.173], [10.679, 3.206, 6.084], [3.824, 1.063, 10.099], [5.95, 7.525, 10.001], [8.644, 10.059, 5.706]], "La": [[2.558, 5.049, 3.616], [8.479, 2.196, 8.476], [3.065, 1.042, 4.289], [7.691, 2.465, 3.776], [3.997, 5.423, 0.127]], "N": [[4.826, 0.317, 6.19], [6.285, 6.38, 0.717], [6.867, 9.072, 9.778], [10.729, 10.815, 0.618], [8.491, 6.462, 10.013], [9.377, 1.535, 2.427], [2.175, 4.176, 1.215], [10.185, 5.082, 0.654], [6.567, 4.759, 5.403], [2.13, 1.544, 10.751], [7.8, 3.81, 10.436], [10.098, 2.203, 10.543], [6.347, 9.041, 1.716], [7.514, 0.506, 5.154], [8.625, 7.234, 1.931], [5.093, 0.378, 0.603]], "O": [[4.778, 5.334, 3.421], [10.293, 10.532, 5.98], [10.504, 2.008, 7.306], [6.093, 2.734, 7.098], [8.947, 5.947, 4.801], [6.637, 0.414, 8.216], [4.039, 4.473, 6.869], [8.331, 5.958, 7.369], [8.002, 0.542, 0.175], [8.17, 9.392, 7.24], [3.409, 9.641, 2.774], [6.341, 2.606, 2.03], [2.048, 0.414, 6.494], [5.983, 5.802, 9.274], [10.744, 6.622, 8.406], [2.187, 5.266, 8.545], [3.195, 7.011, 1.781], [0.978, 8.719, 2.663], [4.6, 2.789, 10.7], [8.954, 3.734, 6.211], [4.204, 7.755, 10.076], [2.824, 7.525, 4.13], [0.811, 5.948, 2.59], [0.572, 0.206, 8.889], [5.905, 9.142, 4.955], [4.128, 1.387, 8.344], [9.83, 4.317, 8.921], [6.814, 6.996, 3.576], [10.554, 7.857, 0.2], [9.245, 8.853, 4.416], [2.0, 7.95, 8.773], [1.415, 3.982, 6.226], [5.289, 0.355, 3.538], [1.308, 2.148, 2.544], [3.497, 8.801, 6.347], [3.705, 2.152, 2.102], [5.1, 6.854, 5.632], [2.317, 6.333, 6.212], [0.955, 8.552, 5.607], [4.515, 2.889, 4.914], [1.56, 6.207, 10.698], [3.422, 10.121, 9.067], [5.684, 8.706, 7.564], [10.602, 2.592, 4.478], [0.651, 0.175, 3.797], [2.169, 9.151, 0.29]], "Si": [[5.797, 5.998, 4.414], [5.112, 8.369, 6.114], [2.58, 8.23, 2.626], [6.921, 7.467, 1.868], [9.324, 5.889, 8.649], [5.141, 2.039, 1.173], [0.583, 0.953, 10.32], [2.329, 7.83, 5.631], [9.461, 6.747, 0.552], [2.951, 8.756, 9.841], [2.488, 4.923, 6.998], [7.152, 5.38, 10.384], [5.983, 10.786, 4.952], [10.829, 1.55, 3.256], [9.408, 0.985, 0.835], [2.289, 2.509, 1.265], [9.514, 3.853, 10.569], [0.923, 5.317, 1.111], [1.298, 6.546, 9.135], [6.936, 9.58, 8.223], [8.196, 5.147, 5.966], [5.254, 3.742, 6.043], [5.459, 1.261, 7.432]]}}, "structure_relaxed_by_dft": {"cubic_cell_side_angstrom": 10.871, "positions_angstrom": {"Al": [[0.067, 9.527, 4.483], [0.529, 9.179, 0.943], [4.97, 10.107, 2.149], [8.732, 7.28, 3.726], [6.738, 10.203, 0.293], [3.382, 10.644, 7.353], [0.41, 0.439, 7.173], [10.646, 3.186, 6.107], [3.83, 1.073, 10.101], [5.943, 7.517, 9.964], [8.643, 10.042, 5.706]], "La": [[2.514, 5.041, 3.664], [8.402, 2.223, 8.457], [3.063, 1.029, 4.278], [7.72, 2.459, 3.787], [4.01, 5.415, 0.16]], "N": [[4.814, 0.31, 6.181], [6.288, 6.376, 0.695], [6.872, 9.06, 9.78], [10.723, 10.815, 0.602], [8.5, 6.464, 9.994], [9.39, 1.55, 2.414], [2.182, 4.185, 1.228], [10.186, 5.076, 0.646], [6.546, 4.752, 5.388], [2.139, 1.549, 10.768], [7.814, 3.816, 10.374], [10.103, 2.207, 10.525], [6.353, 9.038, 1.72], [7.516, 0.508, 5.171], [8.617, 7.207, 1.923], [5.098, 0.379, 0.606]], "O": [[4.739, 5.323, 3.407], [10.292, 10.515, 5.971], [10.44, 1.978, 7.319], [6.08, 2.73, 7.087], [8.94, 5.935, 4.793], [6.62, 0.408, 8.212], [4.031, 4.469, 6.889], [8.32, 5.953, 7.356], [7.994, 0.552, 0.171], [8.171, 9.389, 7.245], [3.411, 9.633, 2.779], [6.364, 2.619, 2.035], [2.033, 0.412, 6.475], [5.981, 5.799, 9.245], [10.746, 6.646, 8.386], [2.172, 5.257, 8.546], [3.175, 7.002, 1.775], [0.971, 8.716, 2.66], [4.62, 2.796, 10.703], [8.919, 3.716, 6.208], [4.206, 7.755, 10.084], [2.825, 7.523, 4.129], [0.796, 5.946, 2.604], [0.624, 0.2, 8.882], [5.899, 9.133, 4.953], [4.119, 1.4, 8.344], [9.855, 4.329, 8.885], [6.805, 6.974, 3.561], [10.555, 7.861, 0.207], [9.233, 8.846, 4.399], [2.015, 7.951, 8.768], [1.39, 3.966, 6.233], [5.299, 0.357, 3.536], [1.337, 2.172, 2.59], [3.488, 8.791, 6.348], [3.726, 2.158, 2.111], [5.087, 6.842, 5.618], [2.316, 6.312, 6.2], [0.944, 8.529, 5.598], [4.447, 2.902, 4.922], [1.556, 6.206, 10.694], [3.438, 10.126, 9.071], [5.692, 8.676, 7.56], [10.58, 2.575, 4.5], [0.649, 0.168, 3.786], [2.174, 9.163, 0.295]], "Si": [[5.775, 5.985, 4.391], [5.101, 8.356, 6.111], [2.573, 8.224, 2.626], [6.918, 7.461, 1.854], [9.33, 5.903, 8.625], [5.163, 2.036, 1.183], [0.596, 0.96, 10.308], [2.324, 7.816, 5.633], [9.463, 6.743, 0.544], [2.961, 8.759, 9.841], [2.474, 4.906, 7.002], [7.157, 5.381, 10.352], [5.988, 10.778, 4.953], [10.831, 1.552, 3.263], [9.408, 0.998, 0.82], [2.304, 2.519, 1.285], [9.531, 3.857, 10.527], [0.925, 5.319, 1.118], [1.301, 6.55, 9.13], [6.935, 9.564, 8.227], [8.173, 5.139, 5.954], [5.232, 3.741, 6.038], [5.442, 1.253, 7.422]]}}, "run_times": ["melt and quench on the learned potential PET-MAD-S 1.6 (with VASP's single points, to correct its pressure), 6 runs (98 to 101 atoms): 2,557 to 7,347 s each on 4 vCPUs (AMD EPYC, Intel Xeon).", "r²SCAN+rVV10 relaxation in VASP, 6 runs (98 to 101 atoms): 185 to 1,654 s each on 16 vCPUs (AMD EPYC, Intel Xeon).", "r²SCAN response to a field in VASP, 4 runs (101 atoms): 1,493 to 2,316 s each on 16 vCPUs (AMD EPYC, Intel Xeon).", "r²SCAN+rVV10 force constants in VASP, 4 runs (101 atoms): 493 to 870 s each on 16 vCPUs (AMD EPYC, Intel Xeon).", "r²SCAN+rVV10 elastic constants in VASP, 6 runs (98 to 101 atoms): 911 to 1,244 s each on 16 vCPUs (AMD EPYC, Intel Xeon).", "HSE06 levels in VASP, 4 runs (101 atoms): 157 to 272 s each on 16 vCPUs (AMD EPYC).", "r²SCAN+U levels in VASP, 4 runs (101 atoms): 112 to 174 s each on 4 vCPUs (AMD EPYC, Intel Xeon).", "r²SCAN+U optical spectrum in VASP, 4 runs (101 atoms): 401 to 909 s each on 16 vCPUs (AMD EPYC, Intel Xeon)."]}